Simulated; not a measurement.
{"formula": "Zn3In2S6", "space_group": "P3m1", "property": "the gap in a hybrid whose share of exact exchange follows the crystal's screening", "method": {"name": "a dielectric-dependent hybrid, starting from the crystal as relaxed in r²SCAN+rVV10", "program": "dft", "run_in": "DD-r²SCANH with spin–orbit coupling", "in_general": "DD-r²SCANH is r²SCAN with a share 1/ε∞ of exact exchange at every range. Elements beyond Ni bring spin–orbit coupling, except beside some lanthanides. Zero-point motion, narrowing wide gaps by up to 1 eV, is omitted. Allowing for both, over 39 solids (Riemelmoser et al., 2026, Nat. Commun. 17, 8323) its mean error was 0.1 eV for gaps under 4.5 eV and 0.4 above. HSE06 rivals it only below 2 eV. The DFT code gives the permittivity and the levels, and our own scripts find the band edges among them.", "caveats": ["This hybrid has no fitted number, but its authors chose r²SCAN as its base by agreement with measured band gaps, and this crystal may have been among those compared."]}, "structure": {"cell": {"a": 3.859, "c": 18.157}, "sites": [["Zn", "1a", 0, 0, 0], ["Zn", "1a", 0, 0, 0.4221], ["Zn", "1b", "1/3", "2/3", 0.5892], ["In", "1b", "1/3", "2/3", 0.1845], ["In", "1c", "2/3", "1/3", 0.7957], ["S", "1a", 0, 0, 0.2401], ["S", "1a", 0, 0, 0.556], ["S", "1a", 0, 0, 0.8764], ["S", "1b", "1/3", "2/3", 0.0461], ["S", "1b", "1/3", "2/3", 0.3847], ["S", "1b", "1/3", "2/3", 0.7232]], "relaxed_in": "r²SCAN+rVV10", "starting_structure": "a calculated one from the Materials Project"}, "values": {"band_gap_by_DD-r²SCANH_in_eV": 0.97, "excess_of_the_least_direct_gap_over_the_band_gap_by_DD-r²SCANH_in_eV": 0, "electronic_permittivity_by_r²SCAN": 7.3}, "notes_on_the_results": {"notes": ["The DFT code calculated the crystal as relaxed in r²SCAN+rVV10, with no atom moved, in the dielectric-dependent hybrid DD-r²SCANH, which here is r²SCAN with 13.7% exact exchange at every range.", "That share is the inverse of the electronic permittivity, which by perturbation theory in r²SCAN is 7.30, the mean of the principal values 7.09, 7.09 and 7.71.", "Band gap in DD-r²SCANH, with spin–orbit coupling: 0.97 eV, direct, at Γ. Without the coupling the band gap is 0.98 eV. The change that the coupling makes was found on a coarser k-mesh."]}, "run_times": {"this_calculation": ["r²SCAN DFPT permittivity and Born charges with their ground state (11 atoms, 200 k-points, 200-point k-mesh for the density and further k-points of its own for the field's response): 32 s on 16 vCPUs (AMD EPYC).", "r²SCAN-based global hybrid single point, 2 runs (11 atoms): 20 s (36 k-points) and 74 s (98 k-points) on 16 vCPUs.", "r²SCAN-based global hybrid single point with band energies, 2 runs (11 atoms, bands at 1 k-point): 22 s (36 k-points) and 47 s (98 k-points) on 16 vCPUs (AMD EPYC).", "r²SCAN+SOC single point with band energies (11 atoms, 98 k-points, with a search for the band edges over many further k-points): 8 s on 16 vCPUs (AMD EPYC).", "r²SCAN-based global hybrid+SOC single point (11 atoms, 36 k-points): 89 s on 16 vCPUs (AMD EPYC).", "r²SCAN-based global hybrid+SOC single point with band energies (11 atoms, 36 k-points, bands at 1 k-point): 3.6 min on 16 vCPUs (Intel Xeon).", "Together these used 2.2 vCPU-hours."]}}